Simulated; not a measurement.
{"formula": "LaAg5Cl8", "space_group": "I-4", "property": "refractive index and optical absorption", "method": {"name": "r²SCAN by independent particles, moved to HSE06's gap, without excitons, local fields, phonons or spin–orbit coupling", "program": "dft", "known_error": "In our tests on 54 crystals with direct gaps over 1.2 eV, it missed the refractive index measured below the gap by 3% on average, while Abbe numbers were about a quarter too high, and absorption near the edge was often only half the measured."}, "notes": ["r²SCAN misplaces the f levels of La, so the transitions from or to them are unreliable.", "The onsets share the error of HSE06's gap. In our tests on 80 compounds of Cu or Ag, HSE06 missed the measured gap by 0.35 eV on average, and was usually too narrow.", "The remaining notes are on the crystal's structure and ground state.", "r²SCAN puts Cu's and Ag's filled d levels too high, so such a compound's gap is typically 1 to 2 eV too narrow, and can close."], "values": {"refractive_index_at_long_wavelengths": 1.99, "electronic_permittivity": 3.96, "refractive_index_at_589_nm": 2.04, "refractive_index_at_589_nm_by_polarisation": {"across c": 2.03, "along c": 2.05}, "birefringence_at_long_wavelengths": 0.012, "birefringence_at_589_nm": 0.013, "abbe_number": 28, "onset_of_direct_absorption_at_1_per_μm_eV": 4.05, "onset_above_band_gap_eV": 0.63, "onset_of_direct_absorption_at_10_per_μm_eV": 4.62, "direct_absorption_at_589_nm_per_μm": 0, "efficiency_of_an_ideal_solar_cell_0.5_μm_thick_by_direct_absorption_percent": 0.1}, "structure": {"cell": {"a": 8.767, "c": 8.317}, "sites": [["Ag", "2a", 0, 0, 0], ["Ag", "8g", 0.1188, 0.2465, 0.6498], ["La", "2c", 0, 0.5, 0.25], ["Cl", "8g", 0.0261, 0.3029, 0.9456], ["Cl", "8g", 0.0475, 0.1946, 0.3383]], "relaxed_in": "r²SCAN", "starting_structure": "a calculated one from the Alexandria database"}, "ground_state": {"method": "r²SCAN", "program": "dft", "energy_above_hull_meV_per_atom": 37, "magnetic_order": "none"}, "notes_on_the_results": {"notes": ["Every transition is moved up by 0.96 eV, which makes the least direct gap 3.64 eV, as in HSE06. The band gap in HSE06 is 3.42 eV, and without phonons nothing is absorbed between the two.", "The transition across r²SCAN's least direct gap, at Γ, is forbidden or nearly so: its Kane energy 2|p|²/m is under 0.01 eV. The first transition at that point whose mean Kane energy is 1 eV or more lies 1.19 eV higher.", "Direct absorption that is under 1 per μm, but can still matter in a thick piece, begins at the least direct gap of 3.64 eV.", "Some polarisation reaches 1 per μm at 4.03 eV, and at 4.13 eV all of them do, a spread of 0.10 eV. By axis, it is first reached at 4.03 eV across c and 4.13 eV along c.", "Up to 11 eV, the mean ε₂, smoothed by 0.1 eV, has peaks of 1.0 at 4.7 eV and 5.7 at 8.9 eV."]}, "run_times": {"this_property": ["HSE06 single point with band energies (14 atoms, 3×3×3 k-mesh, bands at 4 k-points): 24 s on 16 vCPUs (Intel Xeon).", "r²SCAN single point with independent-particle optics (14 atoms, 4×4×4 k-mesh, 153 bands, k·p interpolation between the k-points): 1.8 min on 4 vCPUs (Intel Xeon).", "r²SCAN single point with independent-particle optics (14 atoms, 4×4×4 k-mesh, 1 k-point for the optics, 40 empty bands): 42 s on 4 vCPUs (Intel Xeon).", "Together these used 16 vCPU-minutes."]}}